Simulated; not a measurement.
{"formula": "GdCu4Ag", "space_group": "F-43m", "property": "altermagnetism and spin splitting", "method": {"name": "r²SCAN", "program": "dft", "known_error": "Its classing of a given order agreed with a second analysis for all 137 antiferromagnets in our tests, so it is as sure as the calculated order and structure."}, "notes": ["These values belong to the calculated collinear order, which may well not be the real one, and another order would have others.", "The remaining notes are on the crystal's structure and ground state.", "r²SCAN can choose the wrong magnetic order in a metal."], "caution": "The crystal's structure or ground state is in some doubt; see the notes after the results.", "values": {"is_altermagnet": false, "largest_spin_moment_within_a_sphere_μB": 7.08}, "structure": {"cell": {"a": 7.114}, "sites": [["Gd", "4a", 0, 0, 0], ["Cu", "16e", 0.6237, 0.6237, 0.6237], ["Ag", "4c", 0.25, 0.25, 0.25]], "relaxed_in": "r²SCAN", "starting_structure": "a calculated one from the Open Quantum Materials Database"}, "ground_state": {"method": "r²SCAN", "program": "dft", "energy_above_hull_meV_per_atom": 0, "magnetic_order": "antiferromagnetic", "kind_of_order_is_decided_in_this_method": false}, "notes_on_the_results": {"notes": ["In the calculated order, spins are opposed in 2/3 of the Gd–Gd pairs at 5.03 Å and in none at 7.11 Å. The real crystal's pattern can be another.", "It isn't an altermagnet, since a translation takes one spin's atoms to the other's, which makes the two spins' bands the same at every k-point. None of the orders that were searched is one.", "The remaining notes are on the crystal's structure and ground state.", "The magnetic order is undecided, since the lowest states are too close to rank with confidence."]}}